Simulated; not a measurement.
{"formula": "PdGeF6", "space_group": "P-31c", "property": "band gap", "method": {"name": "HSE06, without phonons or spin–orbit coupling", "program": "dft", "known_error": "In our one test on a magnet of a 4d or 5d metal HSE06's gap was about 2 eV wider than the measured one, and in 44 magnetic insulators of 3d metals it missed by 0.7 eV on average."}, "notes": ["HSE06's band edges were sought on its k-mesh, at points where the ground state's bands lie at or near their edges, and where its own levels pointed to a narrower gap. So a place that symmetry doesn't fix is usually taken from those bands, and is only rough.", "Excitations within a partly filled d shell can absorb light far below this gap.", "Coordinates of k are in the reciprocal axes of the conventional cell.", "The remaining notes are on the crystal's structure and ground state.", "r²SCAN can choose the wrong magnetic order, or give one to a crystal that really has none."], "caution": "The crystal's structure or ground state is in some doubt; see the notes after the results.", "structure": {"cell": {"a": 4.915, "c": 9.289}, "sites": [["Pd", "2c", "1/3", "2/3", 0.25], ["Ge", "2b", 0, 0, 0], ["F", "12i", 0.0129, 0.3063, 0.6121]], "relaxed_in": "r²SCAN", "starting_structure": "a calculated one from the Alexandria database"}, "values": {"band_gap_eV": 4.32, "gap_type": "indirect, but nearly direct", "valence_top_at": "A", "conduction_bottom_at": "near k = (0.33, 0.33, 0.22)", "least_direct_gap_eV": 4.33, "least_direct_gap_at": "near k = (0.33, 0.33, 0.33)"}, "ground_state": {"method": "r²SCAN", "program": "dft", "energy_above_hull_meV_per_atom": 10, "band_gap_eV": 2.5, "magnetic_order": "antiferromagnetic"}, "notes_on_the_results": {"notes": ["The remaining notes are on the crystal's structure and ground state.", "The crystal lies 10 meV per atom above another structure of this formula, one from Alexandria in space group R-3."]}, "run_times": {"this_property": ["HSE06 single point with band energies (16 atoms, 48 k-points, bands at 4 k-points, spin-polarised): 60 s on 16 vCPUs (AMD EPYC)."]}}